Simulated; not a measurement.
{"formula": "Sr2AgIn3Al4", "space_group": "P-4m2", "property": "plasma frequency and Fermi velocity", "method": {"name": "r²SCAN", "program": "The DFT code and BoltzTraP2 26.3.1", "known_error": "In our tests on 28 metals, its plasma frequencies missed the measured ones by 13% in the median and were mostly too high, most of all in the magnets Fe and FeSn, at 1.7 and 2.6 times the measured."}, "notes": ["BoltzTraP2 interpolated the bands from 3696 irreducible k-points. The sums over the Fermi surface are at 300 K, without spin–orbit coupling. The plasma frequency is Drude's, unscreened. All electrons are taken to have one mean free path λ, which isn't calculated. Correlations that make electrons heavier are left out."], "values": {"plasma_frequency_eV": 4.14, "rms_fermi_velocity_1e5_m_per_s": 7.66, "resistivity_times_mean_free_path_1e-16_ohm_m2": 23.3, "lowest_plasma_frequency_eV": 1.71, "highest_plasma_frequency_eV": 4.93, "resistivity_times_mean_free_path_along_best_axis_1e-16_ohm_m2": 16.8, "resistivity_times_mean_free_path_along_worst_axis_1e-16_ohm_m2": 103}, "structure": {"cell": {"a": 4.532, "c": 11.796}, "sites": [["Sr", "2g", 0, 0.5, 0.2442], ["Ag", "1a", 0, 0, 0], ["In", "1b", 0.5, 0.5, 0], ["In", "2g", 0, 0.5, 0.64], ["Al", "1c", 0.5, 0.5, 0.5], ["Al", "1d", 0, 0, 0.5], ["Al", "2g", 0, 0.5, 0.8699]], "relaxed_in": "r²SCAN", "starting_structure": "a calculated one from the Alexandria database"}, "ground_state": {"method": "r²SCAN", "program": "dft", "energy_above_hull_meV_per_atom": 61, "magnetic_order": "none"}, "notes_on_the_results": {"notes": ["The plasma frequency is 4.93 eV in the ab plane and 1.71 along c, with a root mean square of 4.14. On their own k-mesh, these sums have 0.27 states per eV and atom at the Fermi level.", "The resistivity times λ is 16.8 × 10⁻¹⁶ Ω m² in the ab plane and 103 along c, with a harmonic mean of 23.3."]}, "run_times": {"this_property": ["r²SCAN single point with band energies (10 atoms, 196 k-points, bands at 42 k-points): 25 s on 4 vCPUs (AMD EPYC).", "r²SCAN single point with band energies, 11 runs (10 atoms, 196 k-points): from 11 s (bands at 93 k-points) to 61 s (bands at 1,848 k-points) on 16 vCPUs (AMD EPYC), summing to 5.3 min.", "BoltzTraP2, band interpolation and Boltzmann transport, 5 runs (10 atoms): from 6 s (4 bands, 42 irreducible k-points) to 17 s (4 bands, 1,386 irreducible k-points) on 4 vCPUs (Intel Xeon), summing to 48 s.", "BoltzTraP2, band interpolation and Boltzmann transport (10 atoms, 6 bands, 3,696 irreducible k-points): 69 s on 32 vCPUs (Intel Xeon).", "Together these used 2.1 vCPU-hours."]}}